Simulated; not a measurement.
{"formula": "Sr2Au3P", "space_group": "Fmmm", "property": "orbital make-up of the electronic states", "method": {"name": "r²SCAN, with Löwdin's projections of the states", "program": "our DFT code", "known_error": "In our tests on 61 crystals, our DFT code and VASP agreed within 0.05 eV on a centre and 1 point on a share nine times in ten, but another choice of orbitals often changes a share by 10 to 60% of itself, and typically moves a centre by 0.1 eV, or by 0.3 for an early metal's d and 0.7 for a metal's p."}, "notes": ["Our DFT code projects the states on free atoms' orbitals, made orthogonal by Löwdin's method, and our own script averages over energy, so counts and shares are approximate.", "A shell's centre is the mean energy of the middle 80% of its filled states, over all its element's atoms, and its marks are the means around their 10% and 90% points. Its count includes its share of the bonds, so a formally empty shell has one too.", "Energies are from the Fermi level, and states are counted down to −12 eV, or −17 for P 3p. A shell may have gaps between its marks, so its centre is a mean and needn't be a level. Weight in a distant band can pull a mark far out, and the centre too.", "Densities of states are of both spins, and are converged to about 5%, except beside narrow peaks and in dips. Those at the Fermi level are averaged over about 0.1 eV, so beside a steep edge they take in its tail.", "The rest of the states lies in shells that aren't named, such as most elements' outer s, or in no orbital, as between the atoms. Most metals' empty p shells aren't projected on, so their neighbours' counts and shares take in part of that weight.", "The empty d shell of Sr is projected on for the shares, and not for the counts.", "The d shell of Sr is wide enough to take in part of the neighbours' states, so its weight at the Fermi level can be too high.", "These states are calculated without spin–orbit coupling, which would split Au 5d."], "values": {"filled_shells": {"Au 5d": {"electrons_per_atom": 9.8, "centre_eV": -4.86, "lower_mark_eV": -6.0, "upper_mark_eV": -3.5}, "P 3p": {"electrons_per_atom": 4.4, "centre_eV": -3.26, "lower_mark_eV": -6.4, "upper_mark_eV": -1.1}}, "states_at_the_fermi_level_per_eV_per_atom": 0.35, "mean_states_per_eV_per_atom_in_ranges_from_the_fermi_level": {"−1.5 to 0 eV": 0.31, "−0.3 to 0 eV": 0.18, "0 to 0.3 eV": 0.5, "0 to 1.5 eV": 0.44}, "shares_at_the_fermi_level_percent": {"Sr 4d": 40, "P 3p": 18, "Au 5d": 11, "the rest": 31}, "states_at_the_fermi_level_per_eV_per_atom_of_its_element": {"Sr 4d": 0.42, "Au 5d": 0.075, "P 3p": 0.37}}, "structure": {"cell": {"a": 8.15, "b": 9.074, "c": 15.831}, "sites": [["Sr", "8f", 0.25, 0.25, 0.25], ["Sr", "8g", 0.2356, 0, 0], ["Au", "8i", 0, 0, 0.1744], ["Au", "16m", 0, 0.2341, 0.4127], ["P", "8i", 0, 0, 0.334]], "relaxed_in": "r²SCAN", "starting_structure": "a calculated one from the Alexandria database"}, "ground_state": {"method": "r²SCAN", "program": "our DFT code", "energy_above_hull_meV_per_atom": 42, "magnetic_order": "none"}, "notes_on_the_results": {"notes": ["Within 1.5 eV of the Fermi level the density of states, per eV and atom and averaged over about 0.1 eV, is highest (0.79) at −1.40 eV. It stays above half of that from −2.03 to −1.07 eV, which reaches beyond those 1.5 eV. Within 1.5 eV of the Fermi level it is lowest (0.075) at −0.35 eV."]}, "run_times": {"this_property": ["Our DFT code, r²SCAN single point with density of states, 2 runs (12 atoms, 7×7×7 k-mesh, 12×12×12 k-mesh for the density of states): 59 to 62 s each on 16 vCPUs (AMD EPYC).", "Of these, the runs added for the analysis of the shells (methods run: r²SCAN) used 16 vCPU-minutes.", "Of these, the runs added for the analysis of the Fermi level (methods run: r²SCAN) used 17 vCPU-minutes.", "A calculation may also rest on runs that weren't added for it."]}}